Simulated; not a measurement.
{"formula": "Cu2ScSb2O4Se2", "space_group": "I4/mmm", "property": "Mössbauer parameters", "of": {"nucleus": "121Sb"}, "method": {"name": "r²SCAN+rVV10", "program": "dft", "known_error": "In our tests its isomer shifts missed 16 measured ones by 0.5 mm/s on average, and its quadrupole couplings missed 83 measured ones of various elements, three of them Sb's, by 10% in the median."}, "notes": ["The parameters are for atoms at rest. Velocities are for the γ ray of 37.13 keV. The coupling is eQVzz, for the ground level's tabulated quadrupole moment Q of −543 mb (Stone, IAEA, INDC(NDS)-0833, 2021).", "The isomer shift is against InSb, from the density at the nucleus by a straight line that is fitted to the measured shifts of 16 sites. In our tests that line put InSb itself at +0.47 mm/s, and not at zero. How well it ranks similar crystals hasn't been tested.", "Spin–orbit coupling is left out, which can move the gradients at and beside Sb. In our tests it moved some heavy elements' by next to nothing, and Bi's in Bi₂Se₃ by over half."], "structure": {"cell": {"a": 3.689, "c": 24.229}, "sites": [["Cu", "4d", 0, 0.5, 0.25], ["Sc", "2a", 0, 0, 0], ["Sb", "4e", 0, 0, 0.4026], ["O", "8g", 0, 0.5, 0.053], ["Se", "4e", 0, 0, 0.1849]], "relaxed_in": "r²SCAN+rVV10", "starting_structure": "a calculated one from the Alexandria database"}, "values": {"sites": {"Sb": {"isomer_shift_mm_per_s": -5.48, "quadrupole_coupling_mm_per_s": 8.36, "Vzz_1e21_V_per_m2": -19.1, "asymmetry": 0, "Vzz_axis": "along c"}}}, "ground_state": {"method": "r²SCAN+rVV10", "program": "dft", "energy_above_hull_meV_per_atom": 14, "magnetic_order": "none"}, "notes_on_the_results": {"notes": ["By Löwdin's projections, Sb's valence shell holds 1.76 s and 1.92 p electrons, of which the p orbital along the axis of Vzz holds 0.78 electrons, and the two across it 0.57 each on average. These counts move charge from anions to cations, so they compare only between sites with like neighbours, and to about 0.03 electron. In our tests such counts followed large changes of a gradient, but not always those of about 10%. In a few test crystals an s electron was worth about −19 mm/s of shift, and a p electron +1.", "The remaining notes are on the crystal's structure and ground state.", "The ground state's Fermi level lies about 0.4 eV below a gap of about 0.3 eV, with 1 hole between them for every 11 atoms."]}, "run_times": {"this_property": ["r²SCAN+rVV10 single point with electric field gradients (11 atoms, 1,152 k-points): 14 s on 16 vCPUs (AMD EPYC).", "r²SCAN+rVV10 single point with electric field gradients (11 atoms, 512 k-points): 27 s on 4 vCPUs (AMD EPYC).", "r²SCAN+rVV10 single point (11 atoms, 512 k-points): 37 s on 4 vCPUs (AMD EPYC).", "Together these used 8.0 vCPU-minutes."]}}